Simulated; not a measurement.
{"property": "XPS core-level shifts at a defect", "host": "rutile GeO₂", "formula": "GeO2", "space_group": "P4_2/mnm", "defect": "Zn on a site of Ge", "symbol": "Zn_Ge(-2)", "charge": -2, "series": ["Core-level shifts of the host's atoms around a guest on a site of Ge in rutile GeO₂"], "method": "Every value is calculated by DFT, and not measured, in the plane-wave PAW program VASP 6.6.1. The cell has 144 sites, on a lattice from r²SCAN in our DFT code, with one mean-value k-point, a cutoff of 410 eV, a finer grid for the density than usual and the PAW files Ge_d_GW, O and Zn. The start is the lowest state of this charge in an earlier search of many sites, shapes and spins, in r²SCAN and HSE06. Its relaxation is in the meta-GGA r²SCAN, as a closed shell. That state's bonds, charges and core levels are used to choose at most three atoms, within 5.5 Å of the defect. On that structure, r²SCAN, the screened hybrid HSE06 and the GGA PBEsol give each one's binding energy as the difference of two total energies (ΔSCF), without and with a whole core hole. Its electron leaves the cell, the valence electrons relax, and the atoms and the other core electrons are held. The hole has no spin, and there is no spin–orbit coupling. Such an energy holds a constant of the PAW file, so only its shift is given, from a reference in the same supercell. Our own code aligns each cell with the perfect one by its far atoms' core levels, and takes out the potential of a charged defect's images, as Kumagai and Oba's point charges (Phys. Rev. B 89, 195205) in the crystal's calculated static permittivity. Bader charges are from critic2, with the smooth valence density summed in the whole density's basins, so they can differ from all-electron ones. The warm-ups start from neutral atoms' density, which in a charged cell draws a harmless warning from VASP's mixer (BRMIX).", "definitions": "A positive shift is to a higher binding energy. It's that between two peaks of one sample, with one Fermi level, in the limit of few defects. A defect that moves the Fermi level also moves all the peaks together, which isn't counted. A charged defect's own potential is counted, with no screening by free carriers or by a nearby defect of the other sign. The initial-state part is from the Kohn–Sham core level in the ground state, and the screening part is the rest, which is negative where the electrons screen the hole better than at the reference. The final state is the one that an SCF with a closed shell reached, and there are no satellites, widths or intensities. Few atoms lie beside a dilute defect, so a shift doesn't show that its peak could be seen. A small v is a vacancy.", "lab_check": "This method missed its lab check, whose mark was a mean miss of 25%. On 36 shifts of a host's atom with one or two known bonds changed, r²SCAN's mean miss was 0.63 eV, or 56% of the measured shifts' mean size (59% in HSE06 and 52% in PBEsol). Of the 34 that were measured at 0.3 eV or more, it gave 33 the right sign and 1 almost no shift, but it gave the smaller shift of Si–H in silicon the wrong sign. All are lines of O, C, Si, Ge or As, so no metal's line was checked, and none was measured at a lone defect in a bulk crystal. They are of the same bond at a surface, at an interface or in a film, where its strain, screening and charge differ. Our shift was too large in 13 of the 14 where our defect was charged (mostly O–H), and too small in 15 of the 22 where it was neutral. On 6 shifts between two forms of a guest, mostly in heavily doped or implanted samples, r²SCAN's mean miss was 2.55 eV (89%), with every sign right. Most of that miss is from two shifts in SiO₂ between forms of opposite charge, which it made about 2.5 times too large.", "known_error": "In our tests in r²SCAN, a cell about twice as large moved 35 shifts at 16 charged defects by a mean 0.02 eV (1.5% of their mean size) and at most 0.08, and 12 shifts at 6 neutral ones by a mean 0.04 eV (6%) and at most 0.15, at a deep defect in silicon. A cutoff of 600 eV with harder PAW files for the light elements moved 20 shifts by a mean 0.01 eV (0.7%). Like atoms' core levels in the perfect cells differ by up to 0.04 eV, and mostly by under 0.01, so a shift of under 0.1 eV means little. Searching 47 defects again, with three times the random moves, found a state that was over 0.1 eV lower at 5 of their 154 stable charges (3%), all in oxides.", "notes": ["Zn's own line isn't given, as this defect is the reference for Zn's other forms in this crystal."], "lines": [{"line": "O 1s", "atom": "O5", "which": "the O whose bonds the defect changes most, or one of several such, which is on or near a site of its own, 2.0 Å from the nearest part of the defect", "neighbours_in_r²SCAN": "2 Ge at 1.81 Å and 1 Zn at 2.00 Å", "Bader_charge_in_r²SCAN_e": -1.31, "against": "the line of O in the perfect crystal", "shift_eV": {"r²SCAN": -1.54, "HSE06": -1.57, "PBEsol": -1.46}, "agreement_between_methods": "The three methods agree on the sign. They span 0.11 eV, or 7% of their mean size.", "parts_in_r²SCAN_eV": {"initial_state": -1.67, "screening": 0.13}, "alignment_and_images_included_in_r²SCAN_eV": -0.57, "reference_sites_in_r²SCAN": [{"neighbours": "3 Ge at 1.88 to 1.91 Å", "Bader_charge_e": -1.29}]}, {"line": "Ge 2p", "atom": "Ge8", "which": "of the Ge at and around the defect, the one with the largest initial-state shift, which is on or near a site of its own, 2.8 Å from the nearest part of the defect", "neighbours_in_r²SCAN": "6 O at 1.81 to 1.93 Å", "Bader_charge_in_r²SCAN_e": 2.59, "against": "the line of Ge in the perfect crystal", "shift_eV": {"r²SCAN": -0.94, "HSE06": -0.95, "PBEsol": -0.9}, "agreement_between_methods": "The three methods agree on the sign. They span 0.05 eV, or 5% of their mean size.", "parts_in_r²SCAN_eV": {"initial_state": -0.95, "screening": 0.01}, "alignment_and_images_included_in_r²SCAN_eV": -0.55, "reference_sites_in_r²SCAN": [{"neighbours": "6 O at 1.88 to 1.91 Å", "Bader_charge_e": 2.58}]}], "structure_in_r²SCAN": {"shape": "One Zn lies on a 6-fold site of Ge, with 6 O at 2.00 to 2.01 Å.", "largest_force_eV_per_Å": 0.03, "triplet_above_the_closed_shell_at_this_structure_and_k_point_eV": 3.15, "nearest_and_most_shifted_atoms": {"columns": "atom, x, y and z (Å from the defect's middle), Bader charge (e), and initial-state shift (eV; Ge 2p and O 1s) from its own site in the perfect crystal, or for one of the defect's own atoms from its reference", "rows": ["Zn1 0.000 0.000 0.000 +1.44 –", "O2 0.898 -0.897 1.549 -1.31 -1.67", "O3 0.898 -0.897 -1.549 -1.31 -1.67", "O4 -0.899 0.899 1.549 -1.31 -1.67", "O5 -0.899 0.899 -1.549 -1.31 -1.67", "O6 -1.422 -1.419 0.000 -1.27 -1.40", "O7 1.420 1.422 0.000 -1.27 -1.40", "Ge8 -0.001 0.001 2.842 +2.59 -0.95", "Ge9 -0.001 0.001 -2.842 +2.59 -0.95", "O10 1.351 -3.064 0.000 -1.30 -0.56", "O11 3.064 -1.350 0.000 -1.30 -0.56", "O12 -1.352 3.066 0.000 -1.30 -0.56", "O13 -3.066 1.352 0.000 -1.30 -0.56", "Ge14 2.176 -2.175 1.448 +2.58 -0.69", "Ge15 2.176 -2.175 -1.448 +2.58 -0.69", "Ge16 -2.177 2.177 1.448 +2.58 -0.69"]}, "primitive_cell_Å": ["0.0000 0.0000 2.8701", "4.4116 0.0000 0.0000", "0.0000 4.4116 0.0000"], "supercell_matrix": [[3, 0, 2], [-3, 2, 0], [-3, 0, 2]], "nearest_image_Å": 12.3}, "run_times": ["r²SCAN relaxation in VASP, with core levels and a triplet's single point (144 atoms): 1,319 s on 16 vCPUs (AMD EPYC).", "r²SCAN relaxation of the perfect cell in VASP, with core levels (144 atoms): 446 s on 16 vCPUs (AMD EPYC).", "r²SCAN single point in VASP, and its Bader charges in critic2, 2 runs (144 atoms): 471 to 526 s each on 16 vCPUs (AMD EPYC).", "r²SCAN single points without a core hole and with each, in VASP, from a semilocal warm-up, 3 runs (144 atoms): 334 to 1,095 s each on 16 vCPUs (AMD EPYC, Intel Xeon).", "HSE06 single point without a core hole, in VASP, from a semilocal warm-up, 2 runs (144 atoms): 1,238 to 1,291 s each on 16 vCPUs (AMD EPYC, Intel Xeon).", "HSE06 single point with a core hole, in VASP, from a semilocal warm-up, 4 runs (144 atoms): 765 to 1,350 s each on 16 vCPUs (AMD EPYC, Intel Xeon).", "PBEsol single points without a core hole and with each, in VASP, from a semilocal warm-up, 3 runs (144 atoms): 226 to 538 s each on 16 vCPUs (AMD EPYC).", "PBEsol single point without a core hole, in VASP, from a semilocal warm-up (144 atoms): 263 s on 16 vCPUs (AMD EPYC)."]}